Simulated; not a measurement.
{"formula": "FrCrF4", "space_group": "P-62m", "property": "relaxed structure and formation energy", "method": {"name": "r²SCAN+U (U = 1 eV on Cr)", "program": "dft", "known_error": "On oxides and halides with a U in our tests, it missed measured formation enthalpies by 0.03 eV per atom and volumes by 1% on average."}, "notes": ["DFT took every step of the relaxation. No distortion of lower symmetry was looked for, except any that an order of spins or orbitals brings, so the crystal may be unstable against one.", "The values with spin–orbit coupling rest on a further run, with no atom moved and the spins started along c. All the others leave it out.", "The hull is built from a list of measured and predicted phases of these elements, in the same method. Most of those were relaxed by a learned potential and then loosely by DFT, which in a few left the potential's cell as it was.", "The energies of the metals with a U, and of O₂, F₂ and Cl₂, each have a shift that is fitted to measured formation enthalpies.", "In our tests on fluorides of Cr and Co, the method favoured the metal's higher valence by about 0.2 eV per metal atom, which bears on the energy above the hull.", "A label such as F1 counts that element's sites, in the structure's order.", "The formation energy is relative to bcc Fr (a calculated form, as the solid has never been made), Cr's fitted energy and F₂'s fitted energy.", "Nearly all the compounds of Fr from which the hull is built are copies of like elements' compounds, so a missing competing phase is likelier than usual.", "Francium has no stable isotope, so this crystal is radioactive.", "Its gap is called direct or indirect in the zone of the magnetic cell, which is twice as large as the crystal's primitive cell and folds its bands.", "In our tests on five chlorides and bromides, the gap in r²SCAN with a U was up to 1.5 eV too narrow. We have tested no fluoride, whose gap may be several eV too narrow.", "r²SCAN+U can choose the wrong magnetic order, or give one to a crystal that really has none."], "structure": {"cell": {"a": 9.781, "c": 3.899}, "sites": [["Fr", "3f", 0.4278, 0, 0], ["Cr", "3g", 0.7784, 0, 0.5], ["F", "3f", 0.782, 0, 0], ["F", "3g", 0.1642, 0, 0.5], ["F", "6k", 0.1586, 0.7265, 0.5]], "relaxed_in": "r²SCAN+U (U = 1 eV on Cr)", "before_relaxation": {"source": "a guess, made by putting other elements into another crystal's structure, with its cell estimated from like compounds, by learned potentials and a fit to DFT's volumes", "space_group": "P-62m", "cell": {"a": 9.803, "c": 3.906}, "sites": [["Fr", "3f", 0.4292, 0, 0], ["Cr", "3g", 0.7762, 0, 0.5], ["F", "3f", 0.7834, 0, 0], ["F", "3g", 0.1677, 0, 0.5], ["F", "6k", 0.16, 0.7229, 0.5]]}}, "values": {"formation_energy_eV_per_atom": -3.089, "energy_above_hull_meV_per_atom": 0, "band_gap_eV": 3.25, "gap_is_direct": true, "least_direct_gap_eV": 3.25, "density_g_per_cm3": 5.41, "volume_Å3_per_atom": 17.95, "magnetic_order": "antiferromagnetic", "kind_of_order_is_decided_in_this_method": true, "net_moment_μB_per_formula_unit": 0.0, "formation_energy_with_spin_orbit_eV_per_atom": -3.088, "band_gap_with_spin_orbit_eV": 3.24, "dimensions_of_bonding": 3, "is_polar": false, "nearest_neighbours_Å": {"Cr–F": 1.86, "Fr–F": 3.2}, "neighbours": {"Fr": "11 F at 3.20 to 3.46 Å [2 more F at 3.62 Å]", "Cr": "6 F (2 at 1.86 and 4 at 1.95 Å) [CrF₆ octahedron]", "F1": "2 Cr at 1.95 Å (178° apart) and 1 Fr at 3.46 Å", "F2": "2 Cr at 1.95 Å (149° apart) and 2 Fr at 3.23 Å", "F3": "1 Cr at 1.86 Å and 4 Fr (2 at 3.20 and 2 at 3.29 Å)"}, "shortest_distances_of_other_pairs_Å": {"Cr–Cr": 3.75, "Fr–Fr": 3.9, "Fr–Cr": 3.95}, "lowest_mixture_of_other_formulas": [{"formula": "Fr2CrF5", "space_group": "P4/mmm", "share_of_atoms": 0.667, "formation_energy_eV_per_atom": -3.071, "structure_is_by_analogy": true}, {"formula": "CrF3", "space_group": "R-3c", "share_of_atoms": 0.333, "formation_energy_eV_per_atom": -3.044, "structure_is_from": "the Materials Project"}], "energy_above_that_mixture_meV_per_atom": -27}, "notes_on_the_results": {"notes": ["Through its 6 F, Cr shares corners with 4 Cr (Cr–F–Cr 149 to 178°). That count leaves out Fr.", "Another structure of this formula, one built by analogy with a form of CsVF₄, in space group Pmmn, lies 13 meV per atom above the crystal.", "The relaxed crystal is itself among the listed phases, one built by analogy with a form of CsCrF₄.", "Occupations of the d shells' natural orbitals, out of 1 for each spin, with U = 1 eV on Cr: Cr, majority 0.97 × 3, 0.25, 0.22 and minority 0.21, 0.18, 0.10, 0.09 × 2."]}, "run_times": {"relaxation_and_ground_state": ["r²SCAN+U single point, 5 runs (18 atoms): from 65 s (54 k-points, light settings) to 2.1 min (96 k-points, spin-polarised, light settings) on 4 vCPUs (Intel Xeon), summing to 7.8 min.", "r²SCAN+U single point, 8 runs (spin-polarised): from 28 s (36 atoms, 3×3×3 k-mesh, light settings) to 5.2 min (36 atoms, 48 k-points, light settings) on 16 vCPUs (Intel Xeon), summing to 16 min.", "r²SCAN+U relaxation, 2 runs (spin-polarised, 6 steps): 2.0 min (18 atoms, 54 k-points) and 3.8 min (36 atoms, 80 k-points) on 16 vCPUs.", "r²SCAN+U single point with band energies, 3 runs (36 atoms, spin-polarised): from 40 s (12 k-points, bands at 10 k-points) to 6.3 min (80 k-points, bands at 29 k-points) on 16 vCPUs, summing to 12 min.", "r²SCAN+U+SOC single point with band energies (36 atoms, 12 k-points, bands at 10 k-points): 12 min on 16 vCPUs (Intel Xeon).", "Together these used 13 vCPU-hours."]}}